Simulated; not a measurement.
{"formula": "K2TiO3", "space_group": "Cmcm", "property": "point defect", "of": {"defect": "interstitial H"}, "method": {"name": "r²SCAN supercell at one k-point, searched from several starting structures in PBEsol, relaxed in VASP, given its energies by single points in our DFT code, corrected for its size, and set against HSE06's band edges", "program": "VASP 6.6.1 for the supercells' structures, with our DFT code for their energies, our DFT code for the band edges and the permittivity, and pydefect 0.10.1 for the correction", "known_error": "Hydrogen's levels were 0.07 eV from measured ones on average in eight semiconductors, though in wide gaps it came out deep where a shallow state is also seen; formation energies were 0.5 eV off for Schottky and Frenkel pairs, nearly all in halides, and a like calculation of neutral oxygen vacancies was 0.8 eV off. All those tests but the oxygen vacancies' had VASP's energies for the supercells, and not our DFT code's. The cells weren't relaxed again in our DFT code, which would usually change the energies only slightly."}, "notes": ["Charges from +1 to −1 were calculated, in a supercell of 72 atoms whose images lie 10.0 Å apart. There, at one mean-value k-point, away from Γ, VASP relaxed twelve defect structures with PBEsol, and then, with r²SCAN, the best at each charge that the defect held. A relaxation stops, often at its first step in the second functional, once it is predicted to gain under 4 meV more in the first or 8 meV in the second, and that gain is counted. One that runs out of steps may have up to 50 meV left. The size correction (after Kumagai and Oba) uses a static permittivity of 7 to 24 by axis.", "Only its likeliest places were calculated, so a lower one may have been missed. Only the nearest neighbours are listed, so longer bonds may be left out. In such a compound of Ti, HSE06's gap may be too wide as well as too narrow, and the levels' depths err with it. The edges' error also passes into the formation energies of charged states, and of those with a shallow or localised carrier.", "The remaining notes are on the crystal's structure and ground state.", "In a wide-gap oxide of Ti, V, Nb, Ta, Mo or W, the gap in r²SCAN is typically 0 to 15% below the measured edge of absorption, by our tests."], "structure": {"cell": {"a": 10.029, "b": 6.955, "c": 5.446}, "sites": [["K", "8g", 0.1624, 0.1482, 0.25], ["Ti", "4c", 0, 0.5852, 0.25], ["O", "4c", 0, 0.8379, 0.25], ["O", "8e", 0.3737, 0, 0]], "relaxed_in": "r²SCAN", "starting_structure": "a calculated one from the Materials Project"}, "values": {"host_band_gap_eV": 5.19, "stable_charges": [1, -1], "transition_levels": [{"charges": "+1/-1", "above_valence_band_eV": 3.75, "below_conduction_band_eV": 1.44}], "formation_energy_with_fermi_level_at_valence_band_top_eV": {"+1": -1.79, "0": 2.62, "-1": 5.72}, "formation_energy_with_fermi_level_in_mid_gap_eV": 0.81, "growth_for_these_energies": {"favours_the_defect": "most", "chemical_potentials_from_elements_at_0_K_eV": {"H": -0.71}, "in_equilibrium_with": ["H₂ gas at 1000 K and 1 bar"]}}, "ground_state": {"method": "r²SCAN", "program": "our DFT code", "energy_above_hull_meV_per_atom": 0, "magnetic_order": "none"}, "notes_on_the_results": {"notes": ["Aligned by the mean electrostatic potential, HSE06's valence-band top lies 0.69 eV below r²SCAN's, and its conduction-band bottom 0.54 eV above r²SCAN's, whose gap is 3.96 eV with the supercell's settings. Unless it is said below, a deep level stays put while those edges move, so its depth changes by that edge's shift.", "The formation energies and levels are from single points in our DFT code with r²SCAN, at the same k-point, on the structures that VASP relaxed: the perfect cell's and the defect's at charges of +1, 0 and −1. The elements' energies are our DFT code's too, as the chemical potentials are. The structures, the spins and the orbitals that decide which states count are VASP's. So are r²SCAN's own gap and band edges above.", "The level (+1/−1) takes more than one electron at once (negative U), and there the charge 0 lies 0.66 eV higher.", "At a charge of +1, it has 1 O at 1.02 Å. At a charge of −1, it has 1 Ti at 1.83 Å and 2 K at 2.31 to 2.45 Å, and one O atom has moved 0.8 Å away from it.", "H₂ is taken as no richer than at 1000 K and 1 bar, and all else is at 0 K. Steam and hydrogen's other gaseous compounds are counted only as solids at 0 K, so in a crystal that hydrogen reduces easily the true formation energy is higher. With the Fermi level less than 1.79 eV above the valence-band top its energy is below zero, so it would form until it had pushed the Fermi level back."]}, "run_times": {"this_property": ["Our DFT code, r²SCAN single point (12 atoms, 75 k-points): 8 s on 4 vCPUs (AMD EPYC).", "Our DFT code, HSE06 single point with band energies (12 atoms, 36 k-points, bands at 2 k-points): 36 s on 16 vCPUs (AMD EPYC).", "Our DFT code, r²SCAN single point with band energies (12 atoms, 90 k-points, bands at 4 k-points): 8 s on 4 vCPUs (AMD EPYC).", "Our DFT code, r²SCAN DFPT Γ-point phonons, permittivity and Born charges with their ground state (12 atoms, 75 k-points, further k-points of its own for the field's response): 27 s on 16 vCPUs (AMD EPYC).", "pydefect, finite-size charge corrections, 12 runs: 2 to 3 s each on 4 vCPUs (Intel Xeon), summing to 30 s.", "Our DFT code, r²SCAN single point, 4 runs (1 k-point): from 43 s (72 atoms) to 2.0 min (73 atoms, spin-polarised) on 4 vCPUs (Intel Xeon), summing to 4.6 min.", "Its runs, timed or not, include those on the perfect crystal, and any on an element, but not those behind its hull of competing phases."]}}